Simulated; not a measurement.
{"formula": "ZnGa2Al4", "space_group": "P2_1/m", "property": "Bader charges", "method": {"name": "r²SCAN, with Bader's analysis of the density", "program": "our DFT code", "known_error": "In our tests on over 100 crystals, our DFT code's and VASP's mean charges of an element differed by 0.01 e in the median, and by about 0.3 e at most, in perchlorates, where our DFT code's match a calculation with all the electrons."}, "notes": ["Sites are numbered by element in the order of the structure's list, and are given only where an element's atoms differ by 0.05 e or more.", "A Bader charge is not an oxidation state: in a salt it's usually smaller, and in an alloy it also counts how the atoms share the space.", "Our own script averages the atoms' charges, and gives any maximum of the density on a bond between two like atoms of a non-metal or metalloid to those atoms.", "Electrons between the atoms, as in an electride, count as an atom's unless the density has a maximum there."], "caution": "The crystal's structure or ground state is in some doubt; see the notes after the results.", "structure": {"cell": {"a": 6.74, "b": 5.617, "c": 6.854, "beta": 114.96}, "sites": [["Zn", "2e", 0.2676, 0.25, 0.0668], ["Ga", "2e", 0.4964, 0.25, 0.4919], ["Ga", "2e", 0.7377, 0.25, 0.9291], ["Al", "2e", 0.0652, 0.25, 0.3325], ["Al", "2e", 0.9362, 0.25, 0.6627], ["Al", "4f", 0.3246, 0.001, 0.7497]], "relaxed_in": "r²SCAN", "starting_structure": "a calculated one from the Alexandria database"}, "values": {"mean_charges_e": {"Zn": -0.38, "Ga": -0.6, "Al": 0.39}, "charges_of_unlike_sites_e": {"Al1": 0.28, "Al2": 0.29, "Al3": 0.5}, "mean_basin_volumes_Å3": {"Zn": 17.9, "Ga": 20.0, "Al": 14.9}}, "ground_state": {"method": "r²SCAN", "program": "our DFT code", "energy_above_hull_meV_per_atom": 116, "magnetic_order": "none"}, "notes_on_the_results": {"notes": ["The remaining notes are on the crystal's structure and ground state.", "The crystal's relaxation moved far from the starting structure.", "Another structure of this formula, one from Alexandria in space group R-3m, lies 50 meV per atom below the crystal."]}, "run_times": {"this_property": ["Our DFT code, r²SCAN single point with Bader charges (14 atoms, 360 k-points): 56 s on 16 vCPUs (Intel Xeon)."]}}